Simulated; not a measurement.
{"formula": "La3As2S", "space_group": "Immm", "property": "Bader charges", "method": {"name": "r²SCAN+rVV10, with Bader's analysis of the density", "program": "our DFT code", "known_error": "In our tests on over 100 crystals, our DFT code's and VASP's mean charges of an element differed by 0.01 e in the median, and by about 0.3 e at most, in perchlorates, where our DFT code's match a calculation with all the electrons."}, "notes": ["A Bader charge is not an oxidation state: in a salt it's usually smaller, and in an alloy it also counts how the atoms share the space.", "Our own script averages the atoms' charges, and gives any maximum of the density on a bond between two like atoms of a non-metal or metalloid to those atoms.", "Electrons between the atoms, as in an electride, count as an atom's unless the density has a maximum there."], "values": {"mean_charges_e": {"La": 1.65, "As": -1.74, "S": -1.47}, "mean_basin_volumes_Å3": {"La": 22.9, "As": 34.7, "S": 30.2}}, "structure": {"cell": {"a": 4.304, "b": 6.077, "c": 12.865}, "sites": [["La", "2a", 0, 0, 0], ["La", "4i", 0, 0, 0.334], ["As", "4j", 0.5, 0, 0.167], ["S", "2d", 0.5, 0, 0.5]], "relaxed_in": "r²SCAN+rVV10", "starting_structure": "a calculated one from the Alexandria database"}, "ground_state": {"method": "r²SCAN+rVV10", "program": "our DFT code", "energy_above_hull_meV_per_atom": 0, "magnetic_order": "none"}, "run_times": {"this_property": ["Our DFT code, r²SCAN+rVV10 single point with Bader charges (6 atoms, 540 k-points): 26 s on 4 vCPUs (AMD EPYC)."]}}